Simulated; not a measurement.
{"material": "amorphous Al₀.₆Zr₀.₄O₁.₀₃N₀.₄₄ on GaN", "family": "amorphous insulators on GaN and silicon carbide", "design": {"channel": "GaN", "host": "Al", "guest": "Zr", "share": 0.4, "nitrogen": 0.3}, "what": "one cell of amorphous Al₀.₆Zr₀.₄O₁.₀₃N₀.₄₄", "formula": "Al29Zr19N21O50", "method": "Quenched from the melt with the learned potential PET-MAD, which also gave the vibrations, and relaxed with its cell in r²SCAN (our DFT code). The gap with vibrations is from one snapshot, so its difference from the gap at rest is noisy. A gap is at Γ. It passes over one filled level for every 20 anions, and up to as many empty ones that are spread over fewer than ten atoms. The optical permittivity is from r²SCAN in VASP.", "check_against_measurements": {"summary": "Barriers for holes were compared with 18 photoemission values from three groups, mostly of simple oxides on GaN. A change of insulator within one group's values was 0.63 eV off, against 1.03 eV for predicting no change, but among the metal oxides alone it was hardly better than predicting no change. Barriers for electrons failed the same check (1.6 eV off, no better than no change), and oxynitrides, the interface's own dipole and the other properties are unchecked.", "properties": {"barrier for holes": {"bar": "missed, with an error in a change of 0.63 eV, where 0.5 was allowed and predicting no change gives 1.03", "least_change_taken_as_resolved": "0.65 eV"}}, "failed": {"barrier for electrons": "an error in a change of 1.63 eV, against a bar of 0.50 and 1.60 for predicting no change"}}, "known_limit": "Against 12 measured cases on GaN and SiC, ten of this method's conduction edges were within about 0.8 eV, as often high as low. MgO's was about 3 eV too low, and that of an oxide of Al and Ti 1.5 eV too high. So a change in the barrier for electrons between insulators was no better than predicting none.", "caveats": ["By our own rule, a cell is partly crystallised if its cations' strongest Bragg peak is over half a perfect crystal's. Glassy ones have 0.15 to 0.4 of it, and some lie between.", "The hybrid's gaps of these glasses can miss those of real films by about 2 eV either way. Silica's is 9.9 eV against a measured 8.9 (Afanas'ev and Stesmans, 2000), and MgO's barriers on GaN are 2.3 eV for holes and 0.1 for electrons, against a measured 1.2 and 2.8 (Supardan and colleagues, 2019)."], "quench_ps": 14.1, "partly_crystallised": false, "density_g_cm3": 4.01, "optical_permittivity_zz": 4.013, "gap_ev": {"r2scan": 3.531, "hse06": 4.411, "dielectric_dependent_pbe0": 5.15, "dielectric_dependent_pbe0_with_vibrations": 4.975}, "cations": {"Al": {"anions_around": 4.172, "median_bond_angstrom": 1.826}, "Zr": {"anions_around": 6.316, "median_bond_angstrom": 2.174}}, "largest_force_left_ev_angstrom": 0.021, "structure_from_learned_potential": {"lattice_angstrom": [[11.448, 0.0, 0.0], [0.0, 11.448, 0.0], [0.0, 0.0, 11.448]], "sites_fractional": [["O", 0.9874, 0.6244, 0.8631], ["O", 0.4902, 0.135, 0.7604], ["O", 0.0752, 0.4904, 0.2146], ["N", 0.5618, 0.4936, 0.3868], ["Al", 0.384, 0.9781, 0.0736], ["Al", 0.4893, 0.265, 0.6746], ["Al", 0.933, 0.459, 0.1564], ["Al", 0.8976, 0.3422, 0.4363], ["N", 0.8641, 0.3946, 0.5909], ["Zr", 0.0119, 0.7791, 0.4336], ["O", 0.6548, 0.0541, 0.4031], ["Al", 0.8847, 0.9295, 0.1822], ["Zr", 0.3721, 0.2012, 0.9], ["N", 0.8493, 0.3219, 0.1529], ["Al", 0.1156, 0.1482, 0.7654], ["Zr", 0.989, 0.9314, 0.6784], ["Al", 0.971, 0.4703, 0.8402], ["O", 0.906, 0.7484, 0.6595], ["O", 0.4641, 0.7945, 0.8717], ["Al", 0.7689, 0.7739, 0.7351], ["O", 0.0876, 0.4844, 0.727], ["Al", 0.1715, 0.2412, 0.5006], ["O", 0.8382, 0.7265, 0.4219], ["Al", 0.8192, 0.0763, 0.7793], ["O", 0.6287, 0.8564, 0.693], ["O", 0.4931, 0.6659, 0.0796], ["Al", 0.5165, 0.125, 0.4301], ["Zr", 0.8966, 0.2823, 0.9798], ["O", 0.874, 0.8798, 0.0337], ["O", 0.808, 0.471, 0.8496], ["O", 0.527, 0.1971, 0.0106], ["O", 0.8368, 0.2033, 0.3909], ["O", 0.0016, 0.1582, 0.9926], ["Al", 0.0717, 0.5953, 0.9907], ["O", 0.664, 0.6655, 0.2596], ["O", 0.0616, 0.8289, 0.8162], ["N", 0.4429, 0.5669, 0.8568], ["O", 0.9344, 0.0737, 0.1988], ["O", 0.1726, 0.9895, 0.2579], ["Al", 0.5593, 0.2326, 0.1606], ["Zr", 0.1971, 0.3964, 0.098], ["Zr", 0.779, 0.31, 0.7215], ["Zr", 0.5058, 0.9558, 0.7959], ["Zr", 0.2532, 0.9463, 0.5672], ["N", 0.711, 0.7203, 0.8973], ["O", 0.484, 0.6558, 0.6582], ["O", 0.3755, 0.8875, 0.6965], ["O", 0.2029, 0.1716, 0.889], ["Al", 0.441, 0.7789, 0.1653], ["N", 0.592, 0.784, 0.4454], ["Zr", 0.1115, 0.5102, 0.39], ["Al", 0.766, 0.5767, 0.9624], ["Zr", 0.461, 0.4793, 0.0533], ["N", 0.7102, 0.6345, 0.6478], ["N", 0.8297, 0.9193, 0.7945], ["O", 0.3359, 0.4626, 0.1947], ["O", 0.1023, 0.9394, 0.0411], ["O", 0.7647, 0.1463, 0.6387], ["Al", 0.4451, 0.8501, 0.4182], ["Al", 0.791, 0.0844, 0.4911], ["O", 0.1617, 0.2528, 0.1877], ["Zr", 0.2982, 0.1161, 0.316], ["O", 0.0605, 0.7272, 0.0605], ["Al", 0.8292, 0.1846, 0.2284], ["O", 0.2484, 0.6557, 0.7452], ["O", 0.3703, 0.3289, 0.7509], ["N", 0.0139, 0.4387, 0.0011], ["O", 0.9694, 0.0992, 0.7503], ["O", 0.5107, 0.9284, 0.169], ["Zr", 0.4292, 0.3858, 0.3339], ["O", 0.6405, 0.9749, 0.9407], ["N", 0.1485, 0.7079, 0.3337], ["N", 0.4141, 0.7273, 0.3079], ["Al", 0.5426, 0.6473, 0.3601], ["Al", 0.632, 0.0065, 0.2443], ["O", 0.6204, 0.5237, 0.9547], ["O", 0.3148, 0.8428, 0.1068], ["Al", 0.662, 0.122, 0.9893], ["O", 0.1395, 0.2552, 0.6545], ["O", 0.5072, 0.2362, 0.5305], ["N", 0.1101, 0.8333, 0.5741], ["O", 0.892, 0.9729, 0.5226], ["O", 0.9546, 0.3207, 0.7904], ["Al", 0.5973, 0.7396, 0.596], ["Al", 0.0288, 0.3677, 0.6369], ["O", 0.6066, 0.3666, 0.7123], ["Zr", 0.2959, 0.4829, 0.8283], ["Al", 0.5491, 0.6853, 0.9385], ["Al", 0.016, 0.8423, 0.9615], ["Al", 0.7587, 0.8746, 0.9313], ["N", 0.0576, 0.3495, 0.4682], ["N", 0.8519, 0.4758, 0.3572], ["N", 0.4716, 0.1984, 0.2897], ["Zr", 0.7022, 0.4881, 0.2551], ["Al", 0.3817, 0.7325, 0.7491], ["O", 0.2166, 0.5531, 0.9782], ["N", 0.6896, 0.1275, 0.1566], ["Al", 0.7215, 0.7815, 0.346], ["N", 0.7634, 0.1896, 0.8821], ["N", 0.3384, 0.3644, 0.9799], ["O", 0.1636, 0.0189, 0.6977], ["O", 0.2893, 0.2795, 0.4059], ["N", 0.4041, 0.0041, 0.4272], ["Al", 0.2913, 0.6801, 0.3989], ["Zr", 0.1491, 0.8245, 0.1923], ["O", 0.9808, 0.847, 0.2634], ["O", 0.3313, 0.786, 0.5049], ["O", 0.2841, 0.5267, 0.4249], ["Zr", 0.075, 0.6786, 0.6983], ["O", 0.188, 0.0918, 0.4702], ["O", 0.3074, 0.0988, 0.1228], ["Zr", 0.1127, 0.0981, 0.1112], ["Zr", 0.8444, 0.577, 0.5259], ["Zr", 0.5994, 0.5376, 0.7566], ["O", 0.4004, 0.015, 0.9281], ["O", 0.8201, 0.5578, 0.1055], ["O", 0.7459, 0.8999, 0.25], ["N", 0.0237, 0.6065, 0.5212], ["N", 0.5657, 0.3918, 0.1696]]}, "structure_after_r2scan": {"lattice_angstrom": [[11.695, -0.096, -0.022], [-0.096, 11.504, 0.235], [-0.022, 0.235, 11.115]], "sites_fractional": [["O", 0.9867, 0.621, 0.8591], ["O", 0.4942, 0.129, 0.7533], ["O", 0.0665, 0.4756, 0.2255], ["N", 0.5584, 0.4931, 0.3889], ["Al", 0.4011, 0.9732, 0.0775], ["Al", 0.4931, 0.262, 0.6693], ["Al", 0.9191, 0.4639, 0.169], ["Al", 0.8924, 0.3445, 0.4414], ["N", 0.863, 0.3969, 0.5981], ["Zr", 0.0085, 0.7776, 0.4283], ["O", 0.6514, 0.0545, 0.4095], ["Al", 0.8905, 0.9464, 0.1772], ["Zr", 0.3838, 0.1914, 0.9011], ["N", 0.8367, 0.3269, 0.1536], ["Al", 0.1262, 0.1329, 0.768], ["Zr", 0.9871, 0.9319, 0.6741], ["Al", 0.9677, 0.4671, 0.8476], ["O", 0.8994, 0.746, 0.654], ["O", 0.4791, 0.7796, 0.8638], ["Al", 0.7701, 0.7748, 0.7369], ["O", 0.0886, 0.4781, 0.7334], ["Al", 0.1694, 0.2429, 0.506], ["O", 0.8359, 0.7241, 0.4129], ["Al", 0.8305, 0.0785, 0.7842], ["O", 0.6343, 0.8588, 0.6875], ["O", 0.4902, 0.6603, 0.0753], ["Al", 0.5148, 0.1237, 0.43], ["Zr", 0.9107, 0.2697, 0.0028], ["O", 0.8795, 0.8822, 0.0357], ["O", 0.81, 0.4646, 0.8554], ["O", 0.5375, 0.2079, 0.9958], ["O", 0.8308, 0.2064, 0.3938], ["O", 0.077, 0.2403, 0.0162], ["Al", 0.0709, 0.5968, 0.9922], ["O", 0.6562, 0.6685, 0.2551], ["O", 0.0581, 0.8262, 0.8148], ["N", 0.4185, 0.553, 0.8437], ["O", 0.9108, 0.0978, 0.1592], ["O", 0.2004, 0.9943, 0.2399], ["Al", 0.5529, 0.2379, 0.1554], ["Zr", 0.1728, 0.3823, 0.0963], ["Zr", 0.7762, 0.3168, 0.738], ["Zr", 0.51, 0.9488, 0.7869], ["Zr", 0.2546, 0.9422, 0.5645], ["N", 0.7243, 0.7284, 0.9067], ["O", 0.4771, 0.6617, 0.645], ["O", 0.3742, 0.8817, 0.6995], ["O", 0.2184, 0.1311, 0.8929], ["Al", 0.4384, 0.7688, 0.1626], ["N", 0.5904, 0.787, 0.438], ["Zr", 0.1074, 0.5091, 0.3991], ["Al", 0.7644, 0.5749, 0.954], ["Zr", 0.4358, 0.478, 0.0479], ["N", 0.701, 0.6323, 0.655], ["N", 0.8337, 0.9206, 0.7902], ["O", 0.3267, 0.4562, 0.1933], ["O", 0.0923, 0.9511, 0.0364], ["O", 0.7704, 0.1522, 0.6477], ["Al", 0.4421, 0.8496, 0.4154], ["Al", 0.7846, 0.089, 0.4995], ["O", 0.1905, 0.2333, 0.2068], ["Zr", 0.2958, 0.1288, 0.3188], ["O", 0.066, 0.7302, 0.0578], ["Al", 0.8121, 0.1893, 0.2315], ["O", 0.2412, 0.6576, 0.7389], ["O", 0.3743, 0.3193, 0.7456], ["N", 0.0014, 0.4474, 0.0141], ["O", 0.9813, 0.0923, 0.7716], ["O", 0.5151, 0.9194, 0.1783], ["Zr", 0.4275, 0.3833, 0.3353], ["O", 0.6485, 0.976, 0.942], ["N", 0.1443, 0.7099, 0.3282], ["N", 0.4098, 0.7202, 0.3111], ["Al", 0.5392, 0.6471, 0.3625], ["Al", 0.6346, 0.0016, 0.251], ["O", 0.6133, 0.5375, 0.9296], ["O", 0.3198, 0.8426, 0.1017], ["Al", 0.665, 0.1216, 0.9911], ["O", 0.1424, 0.2539, 0.6662], ["O", 0.5136, 0.2411, 0.5214], ["N", 0.1031, 0.8346, 0.5671], ["O", 0.8884, 0.9837, 0.5251], ["O", 0.954, 0.3183, 0.801], ["Al", 0.5984, 0.7433, 0.595], ["Al", 0.0248, 0.3596, 0.6487], ["O", 0.6058, 0.3612, 0.7142], ["Zr", 0.2773, 0.4634, 0.8191], ["Al", 0.5719, 0.6902, 0.9447], ["Al", 0.0126, 0.8467, 0.9601], ["Al", 0.7649, 0.8796, 0.9336], ["N", 0.0506, 0.3448, 0.4761], ["N", 0.8439, 0.4755, 0.3531], ["N", 0.4648, 0.2048, 0.2891], ["Zr", 0.6909, 0.4907, 0.252], ["Al", 0.3803, 0.7182, 0.7535], ["O", 0.2079, 0.5399, 0.9785], ["N", 0.6749, 0.1319, 0.1625], ["Al", 0.7195, 0.7803, 0.3389], ["N", 0.7811, 0.1843, 0.8954], ["N", 0.3192, 0.3506, 0.9753], ["O", 0.1625, 0.0112, 0.6927], ["O", 0.2908, 0.2885, 0.4206], ["N", 0.4049, 0.003, 0.4335], ["Al", 0.2841, 0.6808, 0.4007], ["Zr", 0.1524, 0.832, 0.1868], ["O", 0.9929, 0.8736, 0.2633], ["O", 0.3229, 0.7891, 0.5004], ["O", 0.2711, 0.5317, 0.4404], ["Zr", 0.0743, 0.6786, 0.6979], ["O", 0.1892, 0.0959, 0.4695], ["O", 0.3401, 0.1073, 0.0996], ["Zr", 0.1643, 0.1025, 0.0781], ["Zr", 0.8391, 0.5786, 0.5326], ["Zr", 0.5693, 0.5303, 0.7437], ["O", 0.4204, 0.0038, 0.9271], ["O", 0.8069, 0.5585, 0.1056], ["O", 0.7539, 0.9073, 0.2497], ["N", 0.0163, 0.6053, 0.5233], ["N", 0.5543, 0.3975, 0.1615]]}, "run_times": ["r²SCAN and HSE06 on the channel's crystal in our DFT code (4 atoms): 11 s on 16 vCPUs (Intel Xeon).", "melt, quench and vibrations of the glass with PET-MAD, 6 runs (119 atoms): 1,091 to 1,161 s each on 4 vCPUs (Intel Xeon).", "r²SCAN relaxation of the glass in our DFT code, 6 runs (119 atoms): 146 to 546 s each on 16 vCPUs (Intel Xeon).", "levels of the glass in our DFT code, once with HSE06 and twice with dielectric-dependent PBE0, 6 runs (119 atoms): 312 to 539 s each on 16 vCPUs (Intel Xeon).", "melt and quench of the insulator on the channel with PET-MAD, 10 runs (300 atoms): 769 to 1,227 s each on 16 vCPUs (AMD EPYC, Intel Xeon).", "r²SCAN relaxation of the stack in our DFT code, 10 runs (390 atoms): 394 to 904 s each on 16 vCPUs (Intel Xeon)."]}